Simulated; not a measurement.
{"formula": "Pd2AuF11", "space_group": "Ibam", "property": "refractive index and optical absorption", "method": {"name": "r²SCAN+rVV10 by independent particles, moved to HSE06's gap, without excitons, local fields, phonons or spin–orbit coupling", "program": "dft", "known_error": "In our tests on 54 crystals with direct gaps over 1.2 eV, it missed the refractive index measured below the gap by 3% on average, while Abbe numbers were about a quarter too high, and absorption near the edge was often only half the measured."}, "notes": ["The onsets share the error of HSE06's gap. We have no test on such crystals, and in our tests on nine compounds of Pd, Pt or Ir without moments, none an oxide, fluoride or chloride, HSE06 missed the measured gap by 0.3 eV on average, either way."], "caution": "Some of these results are doubtful; see the notes after them.", "values": {"refractive_index_at_long_wavelengths": 1.91, "electronic_permittivity": 3.63, "refractive_index_at_589_nm": 2.09, "refractive_index_at_589_nm_by_polarisation": {"along a": 2.19, "along b": 1.83, "along c": 2.24}, "birefringence_at_long_wavelengths": 0.265, "birefringence_at_589_nm": 0.41, "abbe_number": null, "onset_of_direct_absorption_at_1_per_μm_eV": 2.5, "onset_above_band_gap_eV": 0.02, "onset_of_direct_absorption_at_10_per_μm_eV": 2.67, "direct_absorption_at_589_nm_per_μm": 0, "efficiency_of_an_ideal_solar_cell_0.5_μm_thick_by_direct_absorption_percent": 11.5}, "structure": {"cell": {"a": 7.833, "b": 10.412, "c": 10.62}, "sites": [["Pd", "8j", 0.2214, 0.4044, 0], ["Au", "4a", 0, 0, 0.25], ["F", "4d", 0.5, 0, 0], ["F", "8j", 0.0676, 0.826, 0], ["F", "16k", 0.1461, 0.3016, 0.1307], ["F", "16k", 0.1891, 0.0243, 0.1312]], "relaxed_in": "r²SCAN+rVV10", "starting_structure": "a calculated one from the Alexandria database"}, "ground_state": {"method": "r²SCAN+rVV10", "program": "dft", "energy_above_hull_meV_per_atom": 84, "magnetic_order": "none"}, "notes_on_the_results": {"notes": ["Every transition is moved up by 1.55 eV, which makes the least direct gap 2.48 eV, as in HSE06. That is also its band gap.", "The transition across r²SCAN+rVV10's least direct gap, at Γ, is weak: its Kane energy 2|p|²/m is 0.04 eV, as a mean over polarisations (0.00 along a, 0.00 along b and 0.11 along c). No transition at that point up to 3.0 eV higher has a mean Kane energy of 1 eV.", "Some polarisation reaches 1 per μm at 2.48 eV, and at 2.63 eV all of them do, a spread of 0.15 eV. By axis, it is first reached at 2.56 eV along a, 2.63 eV along b and 2.48 eV along c.", "Up to 9 eV, the mean ε₂, smoothed by 0.1 eV, has 6 peaks, of which the lowest in energy and the most prominent are 3.6 at 2.8 eV, 2.7 at 3.7 eV, 6.6 at 6.2 eV and 5.4 at 7.2 eV.", "The mean index rises by 0.4139 from 656 to 486 nm, for an Abbe number of 2.6, which doesn't count, since the crystal absorbs at or near those wavelengths.", "Sunlight (AM1.5G) offers 6.4 mA/cm² above the band gap of 2.48 eV, of which a film 500 nm thick on a mirror, with no reflection at its front, absorbs 5.8. With only the radiative loss of a perfect absorber with that gap, a film's efficiency would be 11.5%. That is as uncertain as the absorption near the edge.", "The shift exceeds the gap that it corrects, so the strength of the absorption near the edge is uncertain. Local fields would lower the index and the absorption most for light polarised perpendicular to its layers. In our tests on four layered semiconductors, that index less the one within the layers was 0.2 to 0.6 too high, so a large birefringence may be half the real one, and a small one many times too small or of the wrong sign. If p, d or f levels of Au form a band edge, spin–orbit coupling mixes them, which can brighten a weak or forbidden transition, though not one that parity forbids, and can shrink the spread between polarisations.", "The remaining notes are on the crystal's structure and ground state.", "In our tests on compounds of Rh, Ir, Pd, Pt or Au with oxygen or a halogen, so narrow a gap in r²SCAN+rVV10 was typically 45 to 65% narrower than HSE06's, which may itself be too wide."]}, "run_times": {"this_property": ["HSE06 single point with band energies (28 atoms, 45 k-points, bands at 5 k-points): 75 s on 16 vCPUs (Intel Xeon).", "r²SCAN+rVV10 single point with independent-particle optics (28 atoms, 96 k-points, 48-point k-mesh for the optics, 242 bands, k·p interpolation between the k-points): 64 s on 16 vCPUs (Intel Xeon).", "r²SCAN+rVV10 single point with independent-particle optics (28 atoms, 96 k-points, 1 k-point for the optics, 57 empty bands): 31 s on 16 vCPUs (Intel Xeon).", "Together these used 45 vCPU-minutes."]}}